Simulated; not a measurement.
{"subject": "Diffusion of one Pt adatom on Ag(111) under 1.5% of biaxial compression", "series": ["Adatoms on Ag(111) under 1.5% of biaxial compression, in which the adatom changes", "Pt adatoms on Ag(111), under strain, in which the biaxial strain changes"], "substrate": "The cell has Ag₆₄ and one adatom, in 11.36 × 11.36 Å at 60°, and is 22.6 Å high. It was cut from the fcc crystal (a = 4.077 Å in r²SCAN+rVV10), with close-packed rows along x, and its lowest 32 atoms are held. The clean slab was relaxed in each semilocal method, also from one random shake, which found nothing lower by over 0.02 eV. No other reconstruction was tried, whatever the real face does.", "method": {"r²SCAN+rVV10": "Plane-wave PAW in the DFT code, with a cutoff of 570 eV (the middle of a smooth one), 3 × 3 k-points centred on Γ, Gaussian smearing of 0.15 eV extrapolated to zero, and a dipole correction. Sites and saddles were run without spin, unless a test of each found a lower magnetic state. Each site and saddle is converged to 0.03 eV/Å on DFT's own forces, and each saddle's DFT curvature along its path is negative or nearly zero, unless a doubt says otherwise. Forces had an SCF tolerance of 1e-6 eV an atom, which is looser than the default. Each energy had the default, and the program's search for lower electronic states.", "PBEsol": "Converged in the same way at its own lattice constant (-0.6%), with a cutoff of 420 eV. Its points began at r²SCAN+rVV10's, and it had no search of its own for other sites or paths.", "RPBE": "Converged in the same way at its own lattice constant (+3.3%), with a cutoff of 420 eV. Its points began at r²SCAN+rVV10's, and it had no search of its own for other sites or paths.", "search": "The learned potential PET-MAD-S v1.6.0, corrected to this case's 12 r²SCAN+rVV10 points, proposed the structures. From 6 unlike places it found 3 sites and traced 3 paths between sites, and 6 exchanges with one surface atom, of which DFT followed the lowest if it came within about 0.6 eV of the hops. Every energy here is DFT's, but which sites a saddle joins, and the stability of each point in other directions, rest on that corrected potential. An exchange that DFT didn't follow can still end far below the adatom's lowest site.", "left_out": "The energies have no zero-point or thermal part, and no spin–orbit coupling. The cell is neutral, and the surface has no defects but those named."}, "known_errors": ["No measurement on a strained, capped, alloyed or partly covered metal was compared. Against 87 measured barriers on flat faces, mostly of metals, r²SCAN+rVV10's median error is 26% (0.08 eV), more often too high than too low, which misses our mark of 20%. Between cases that share an adatom or a substrate and differ by over 0.1 eV, it has the right order in 169 of 186 pairs, with a mean error of 47% of the mean difference. The measurements have errors too, and those of different laboratories sometimes differ severalfold. On the 67 that all three have, the median errors are 25% in r²SCAN+rVV10, 26% in PBEsol and 19% in RPBE.", "Against 26 measured adsorption energies of metal atoms, nearly all on metals, r²SCAN+rVV10's median error is 26% (0.53 eV; always guessing the measured median gives 15%), and it binds too strongly in 21. That misses our mark of 10%.", "A harder search from other starts, begun on another potential, was made for 24 random cases of this sort. It changed none of 31 barriers by over 0.03 eV, and 2 more had a value in only one of the searches. Rearranged structures are only met by chance, and it met one over 0.1 eV below the usual search's lowest in 1 of those cases. In one its lowest site was 1.6 eV (20%) higher.", "In 15 random cases on flat metals, two more layers with a finer k-mesh and more vacuum changed barriers by a mean of 0.01 eV (2% of their mean size) and at most 0.03 eV, and adsorption energies by a mean of 0.04 eV (1% or less of their mean size) and at most 0.14 eV. In 1 case the larger cell gave no barrier. In one more the two cells' lowest sites were unlike structures, 2.8 eV apart.", "In 11 random cases on flat metals, a wider cell changed barriers by a mean of 0.01 eV (3% of their mean size) and at most 0.07 eV, and adsorption energies by a mean of 0.04 eV (1% of their mean size) and at most 0.11 eV. In one more the two cells' lowest sites were unlike structures, 1.1 eV apart."], "meanings": "An adsorption energy is from the clean slab and the free atom, and is negative where the atom binds. A barrier for hopping is the highest saddle on the lowest route that was found from the adatom's lowest site to a copy of it, less that site's energy. A structure counts as rearranged, and not as a site, if an atom of the slab has left its place, or if the adatom lies over 2 Å below where it would touch the slab from above (by covalent radii).", "energies_eV": {"barrier for hopping, in the easiest direction": {"r²SCAN+rVV10": 0.044, "PBEsol": 0.05, "RPBE": 0.036}, "adsorption energy": {"r²SCAN+rVV10": -3.996, "PBEsol": -4.218, "RPBE": -3.145}}, "agreement_between_methods": ["The barrier for hopping spans 0.014 eV among these 3 methods, or 32% of their mean size.", "The adsorption energy spans 1.073 eV among these 3 methods, or 28% of their mean size.", "They agree on the sign of each energy that more than one of them gives."], "rates_per_second": {"about": "At 25, 100, 250 and 400 °C, for crossing one copy of that saddle from the site that its barrier counts from, by transition-state theory with no tunnelling or recrossing. Every method takes r²SCAN+rVV10's prefactors, which treat the adatom alone, on a held slab, as a quantum harmonic oscillator. The prefactors haven't been checked against measurements, and an error of 0.1 eV in a barrier changes a rate 49-fold at 25 °C and 5.6-fold at 400 °C.", "hopping, in the easiest direction": {"prefactor": "1.8e12, 1.8e12, 1.8e12, 1.8e12 (from vibrations of 2.0, 2.1 and 3.9 THz at the site, and 2.3 and 3.9 THz across the saddle)", "note": "The barrier is under 3 kT from 25 °C in r²SCAN+rVV10, PBEsol and RPBE. The motion is then no longer by separate hops, and the rate is only a scale.", "r²SCAN+rVV10": "3.3e11, 4.6e11, 6.8e11, 8.5e11", "PBEsol": "2.6e11, 3.8e11, 6.0e11, 7.6e11", "RPBE": "4.5e11, 5.9e11, 8.1e11, 9.7e11", "fastest_over_slowest": "1.7, 1.5, 1.4, 1.3"}}, "routes_in_r²SCAN+rVV10": {"barrier for hopping, in the easiest direction": "Routes of this height span the whole plane. On the corrected potential one of them has 4 moves, of 0.7, 0.9, 0.9 and 0.7 Å, and advances by (2.8, 0.0) Å."}, "sites_and_saddles_in_r²SCAN+rVV10": {"lowest site": {"place": "an fcc hollow (above no atom of the second layer)", "nearest_neighbours_A": "3 Ag at 2.60", "height_over_the_clean_slab's_outermost_atom_A": 1.93, "most_displaced_atom_of_the_slab": "Ag, by 0.08 Å", "adatom's_Bader_charge_e": -0.42, "adatom's_Hirshfeld_moment_muB": 0.0, "change_in_the_work_function_eV": 0.1, "atoms_around_the_adatom_A": "Pt 0.00 0.00 0.00; Ag -1.48 -0.86 -1.96; Ag 0.00 1.72 -1.96; Ag 1.49 -0.86 -1.96; Ag -2.83 1.63 -1.89; Ag 2.83 1.63 -1.88; Ag 0.00 -3.27 -1.89"}, "saddle of the hop": {"energy_over_the_lowest_site_eV": 0.044, "place": "0.3 Å from an hcp hollow (above an atom of the second layer)", "nearest_neighbours_A": "2 Ag at 2.58, 1 Ag at 2.67", "height_over_the_clean_slab's_outermost_atom_A": 1.93, "most_displaced_atom_of_the_slab": "Ag, by 0.14 Å", "adatom's_Bader_charge_e": -0.43, "adatom's_Hirshfeld_moment_muB": 0.0, "change_in_the_work_function_eV": 0.1, "adatom's_rough_share_of_the_motion_along_the_path": 0.67, "atoms_around_the_adatom_A": "Pt 0.00 0.00 0.00; Ag -1.52 0.53 -2.01; Ag 1.53 0.53 -2.01; Ag 0.00 -1.94 -1.84; Ag 0.01 2.90 -1.82; Ag -2.85 -1.96 -1.90; Ag 2.86 -1.96 -1.90"}, "other site 1": {"energy_over_the_lowest_site_eV": 0.005, "place": "a bridge", "nearest_neighbours_A": "1 Ag at 2.56, 1 Ag at 2.57, 1 Ag at 2.82, 1 Ag at 2.93", "height_over_the_clean_slab's_outermost_atom_A": 1.88, "most_displaced_atom_of_the_slab": "Ag, by 0.26 Å", "adatom's_Bader_charge_e": -0.43, "adatom's_Hirshfeld_moment_muB": 0.0, "change_in_the_work_function_eV": 0.09, "atoms_around_the_adatom_A": "Pt 0.00 0.00 0.00; Ag 1.58 -0.10 -2.02; Ag -1.58 -0.10 -2.02; Ag 0.00 2.26 -1.68; Ag 0.00 -2.41 -1.65; Ag -2.86 2.39 -1.88; Ag 2.86 2.39 -1.88"}}, "clean_surface": {"work_function_eV": {"r²SCAN+rVV10": 4.55, "PBEsol": 4.66, "RPBE": 4.27}, "top_layer's_d_band_centre_from_the_Fermi_level_eV": {"r²SCAN+rVV10": {"Ag": -4.51}}}, "free_atom": {"moment_muB": {"r²SCAN+rVV10": 2.0, "PBEsol": 2.0, "RPBE": 2.0}, "has_fractional_occupations_in": ["PBEsol"]}, "run_times": ["r²SCAN+rVV10 relaxation of a bulk metal in the DFT code (1 atoms): 8 s on 8 vCPUs (AMD EPYC).", "r²SCAN+rVV10 relaxation of a clean slab (64 atoms): 290 s on 16 vCPUs (AMD EPYC).", "search for sites and paths on the learned potential PET-MAD-S v1.6.0 (65 atoms): 365 s on 8 vCPUs (AMD EPYC).", "r²SCAN+rVV10 single points that steer the search in the DFT code, 4 runs (65 atoms): 10 to 33 s each on one H100.", "search for sites and paths on the learned potential PET-MAD-S v1.6.0, corrected to the DFT points so far, 4 runs (65 atoms): 102 to 285 s each on 8 vCPUs (AMD EPYC, Intel Xeon).", "r²SCAN+rVV10 points that settle a minimum, and its search for lower states, in the DFT code, 2 runs (65 atoms): 40 to 48 s each on one H100.", "r²SCAN+rVV10 points that settle a saddle, and its search for lower states, in the DFT code, 2 runs (65 atoms): 45 to 47 s each on one H100.", "r²SCAN+rVV10 single point of a clean slab, with the search for lower states, in the DFT code (64 atoms): 31 s on one H100.", "r²SCAN+rVV10 states of a free atom in the DFT code (1 atoms): 323 s on 8 vCPUs (AMD EPYC).", "r²SCAN+rVV10 single points for the adatom's vibrations in the DFT code, 2 runs (65 atoms): 25 s each on one H100.", "PBEsol relaxation of a bulk metal in the DFT code (1 atoms): 8 s on 8 vCPUs (AMD EPYC).", "PBEsol relaxation of a clean slab, 2 runs (64 atoms): 42 to 643 s each on 16 vCPUs (Intel Xeon).", "PBEsol single point of a clean slab, with the search for lower states, in the DFT code (64 atoms): 177 s on 16 vCPUs (AMD EPYC).", "PBEsol states of a free atom in the DFT code (1 atoms): 16 s on 8 vCPUs (AMD EPYC).", "PBEsol points that settle a minimum, and its search for lower states, in the DFT code, 2 runs (65 atoms): 33 to 36 s each on one H100.", "PBEsol points that settle a saddle, and its search for lower states, in the DFT code, 2 runs (65 atoms): 28 to 29 s each on one H100.", "RPBE relaxation of a bulk metal in the DFT code (1 atoms): 8 s on 8 vCPUs (AMD EPYC).", "RPBE relaxation of a clean slab, 2 runs (64 atoms): 30 to 497 s each on 16 vCPUs (AMD EPYC 9755).", "RPBE single point of a clean slab, with the search for lower states, in the DFT code (64 atoms): 641 s on 16 vCPUs (Intel Xeon).", "RPBE states of a free atom in the DFT code (1 atoms): 24 s on 8 vCPUs (AMD EPYC).", "RPBE points that settle a minimum, and its search for lower states, in the DFT code, 2 runs (65 atoms): 27 to 37 s each on one H100.", "RPBE points that settle a saddle, and its search for lower states, in the DFT code, 2 runs (65 atoms): 35 to 39 s each on one H100."]}